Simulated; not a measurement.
{"formula": "ScIrO4", "space_group": "P2_1/c", "property": "electric field gradients and quadrupole couplings", "method": {"name": "r²SCAN", "program": "dft", "known_error": "These runs use the DFT code's usual PAW data, as the ground state did."}, "notes": ["The gradients are for atoms at rest. Vzz is the tensor's principal value of largest size. A coupling is the size of eQVzz/h, for the isotope's tabulated quadrupole moment Q (Stone, IAEA, INDC(NDS)-0833, 2021). A site's number counts its element's sites in the structure's order.", "Spin–orbit coupling is left out, which can move the gradients at and beside Ir. In our tests it moved some heavy elements' by next to nothing, and Bi's in Bi₂Se₃ by over half.", "The gradients are those of the magnetic state, whose order, uneven filling of the orbitals or slight distortion can give a site a gradient or an asymmetry that the structure's symmetry forbids. Where it makes a site's atoms differ, the largest is given. An NQR line leaves out the hyperfine field of that order, which would split it.", "The gradient at Ir depends on how its open d shell is filled, which spin–orbit coupling, left out here, can change. In our tests on four salts of Fe with nearly degenerate d orbitals, the splittings were mostly 1.6 to 3 times too large.", "The remaining notes are on the crystal's structure and ground state.", "The magnetic orders were compared without spin–orbit coupling, which is strong on Ir, and can change which is lowest.", "r²SCAN can choose the wrong magnetic order, or give one to a crystal that really has none."], "caution": "Some of these results are doubtful; see the notes after them.", "structure": {"cell": {"a": 7.371, "b": 5.149, "c": 7.178, "beta": 100.23}, "sites": [["Sc", "4e", 0.1594, 0.241, 0.3578], ["Ir", "4e", 0.333, 0.7429, 0.1952], ["O", "4e", 0.0955, 0.5668, 0.1904], ["O", "4e", 0.2017, 0.0574, 0.1034], ["O", "4e", 0.3247, 0.5992, 0.9416], ["O", "4e", 0.4339, 0.0917, 0.8088]], "relaxed_in": "r²SCAN", "starting_structure": "a calculated one from the Alexandria database"}, "values": {"sites": {"Sc": {"Vzz_1e21_V_per_m2": -3.89, "asymmetry": 0.47, "isotope": "45Sc", "quadrupole_coupling_size_MHz": 20.7, "highest_NQR_line_MHz": 4.34}, "Ir": {"Vzz_1e21_V_per_m2": -17.3, "asymmetry": 0.92, "Vzz_axis": "at 63° to its shortest bond (to O)", "isotope": "191Ir", "quadrupole_coupling_size_MHz": 341, "highest_NQR_line_MHz": 193}, "O1": {"Vzz_1e21_V_per_m2": 8.0, "asymmetry": 0.16, "isotope": "17O", "quadrupole_coupling_size_MHz": 4.95, "highest_NQR_line_MHz": 1.48}, "O2": {"Vzz_1e21_V_per_m2": 8.87, "asymmetry": 0.13, "isotope": "17O", "quadrupole_coupling_size_MHz": 5.49, "highest_NQR_line_MHz": 1.64}, "O3": {"Vzz_1e21_V_per_m2": 8.72, "asymmetry": 0.06, "isotope": "17O", "quadrupole_coupling_size_MHz": 5.4, "highest_NQR_line_MHz": 1.62}, "O4": {"Vzz_1e21_V_per_m2": 7.5, "asymmetry": 0.17, "isotope": "17O", "quadrupole_coupling_size_MHz": 4.65, "highest_NQR_line_MHz": 1.39}}}, "ground_state": {"method": "r²SCAN", "program": "dft", "energy_above_hull_meV_per_atom": 29, "magnetic_order": "antiferromagnetic"}, "notes_on_the_results": {"notes": ["By Löwdin's projections in the DFT code, Ir's d orbitals hold 6.77 electrons, and dxy + dx²−y² − (dxz + dyz)/2 − dz² is −0.21, with z along the axis of Vzz. These counts move charge from anions to cations, so they compare only between sites with like neighbours, and to about 0.03 electron. A positive imbalance makes Vzz more positive, but uneven p orbitals, which aren't counted, often outweigh it.", "The gradient at Ir is less sure than the known error says.", "Where the asymmetry is near 1, Vzz's sign and axis say little.", "The remaining notes are on the crystal's structure and ground state.", "Without a U, the gap in r²SCAN of a compound with moments on an open d shell can be several times too narrow.", "By the formula's charges, its Ir has four 5d electrons, and in an octahedron spin–orbit coupling usually leaves such an ion with no moment (J = 0). So the real crystal may well have no moments on Ir, and no order of them. In our tests K₂OsBr₆ and Ba₂YIrO₆ kept their moments even with the coupling, though both are really non-magnetic (Warzanowski et al., doi:10.1103/PhysRevB.108.125120, 2023; and Hammerath et al., arXiv:1707.06027, 2017).", "We don't give the band gap with spin–orbit coupling, which is in doubt."]}, "run_times": {"this_property": ["r²SCAN single point with electric field gradients (24 atoms, 144 k-points, spin-polarised): 6.8 min on 4 vCPUs (Intel Xeon).", "r²SCAN single point (24 atoms, 144 k-points, spin-polarised): 72 s on 16 vCPUs (AMD EPYC).", "Together these used 46 vCPU-minutes."]}}